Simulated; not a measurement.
{"series": "Ions by the loss of Me from MMe2(NMe2), in the gas", "what_changes": "the central atom, M", "about": "These values are gathered from the members' own records, and the series may have further members that aren't given here. A pair of members is compared in the methods that have both. The methods disagree on it if two put it in opposite orders, each by more than any stated margin, and it's otherwise too close to tell if one is within that margin. Signs are counted likewise. A percentage is null where the mean size is within the margin. Agreement between methods doesn't show that they're right.", "quantities": [{"quantity": "the threshold at 0 K of dissociative attachment, with the electron on what is lost, in eV", "methods_and_checks": ["A threshold is the least energy that an electron has to bring for the parts at rest, with no barrier or resonance calculated, and a negative one means that the step gives out energy. Single points in PySCF, in a triple-zeta basis with diffuse functions (quadruple zeta for CCSD(T)), on ωB97X-D3(BJ) structures, with a shared spin–orbit shift and, unless the value is vertical, zero-point energy. A member may never have been made. Each ion has the lowest form that any start reached. Other isomers weren't searched for, and may lie lower. Thresholds of attachment aren't checked against measurements."], "members": [{"member": "e⁻ + BMe2(NMe2) → BMe(NMe2) + CH3⁻", "ωB97M-V": 4.36, "PBE0-D3(BJ)": 4.28, "r²SCAN-D4": 4.1, "B2GP-PLYP-D3(BJ)": 4.28, "CCSD(T)": 4.27}, {"member": "e⁻ + AlMe2(NMe2) → AlMe(NMe2) + CH3⁻", "ωB97M-V": 3.65, "PBE0-D3(BJ)": 3.49, "r²SCAN-D4": 3.41, "B2GP-PLYP-D3(BJ)": 3.54, "CCSD(T)": 3.51}, {"member": "e⁻ + GaMe2(NMe2) → GaMe(NMe2) + CH3⁻", "ωB97M-V": 3.25, "PBE0-D3(BJ)": 3.25, "r²SCAN-D4": 3.15, "B2GP-PLYP-D3(BJ)": 3.27, "CCSD(T)": 3.26}, {"member": "e⁻ + InMe2(NMe2) → InMe(NMe2) + CH3⁻", "ωB97M-V": 2.73, "PBE0-D3(BJ)": 2.71, "r²SCAN-D4": 2.57, "B2GP-PLYP-D3(BJ)": 2.71, "CCSD(T)": 2.69}, {"member": "e⁻ + SiMe2(NMe2) → SiMe(NMe2) + CH3⁻", "ωB97M-V": 1.89, "PBE0-D3(BJ)": 2.24, "r²SCAN-D4": 2.24, "B2GP-PLYP-D3(BJ)": 2.07, "CCSD(T)": 1.93}, {"member": "e⁻ + GeMe2(NMe2) → GeMe(NMe2) + CH3⁻", "ωB97M-V": 1.38, "PBE0-D3(BJ)": 1.6, "r²SCAN-D4": 1.56, "B2GP-PLYP-D3(BJ)": 1.47, "CCSD(T)": 1.38}, {"member": "e⁻ + SnMe2(NMe2) → SnMe(NMe2) + CH3⁻", "ωB97M-V": 1.18, "PBE0-D3(BJ)": 1.33, "r²SCAN-D4": 1.3, "B2GP-PLYP-D3(BJ)": 1.16, "CCSD(T)": 1.11}], "agreement": {"margin": 0.05, "all methods": {"on_each_member's_sign": {"agree": 7, "disagree": 0}, "on_each_pair's_order": {"agree": 21, "disagree": 0}}, "PBE0-D3(BJ) against ωB97M-V": {"on_each_member's_sign": {"agree": 7, "disagree": 0}, "on_each_pair's_order": {"agree": 21, "disagree": 0}, "mean_difference": 0.0657, "mean_absolute_difference_as_percent_of_the_mean_size": 5.3, "mean_absolute_difference_in_changes_between_members_as_percent_of_their_mean_size": 14.9}, "r²SCAN-D4 against ωB97M-V": {"on_each_member's_sign": {"agree": 7, "disagree": 0}, "on_each_pair's_order": {"agree": 21, "disagree": 0}, "mean_difference": -0.0157, "mean_absolute_difference_as_percent_of_the_mean_size": 7.6, "mean_absolute_difference_in_changes_between_members_as_percent_of_their_mean_size": 19.1}, "B2GP-PLYP-D3(BJ) against ωB97M-V": {"on_each_member's_sign": {"agree": 7, "disagree": 0}, "on_each_pair's_order": {"agree": 21, "disagree": 0}, "mean_difference": 0.00857, "mean_absolute_difference_as_percent_of_the_mean_size": 2.8, "mean_absolute_difference_in_changes_between_members_as_percent_of_their_mean_size": 8.1}, "CCSD(T) against ωB97M-V": {"on_each_member's_sign": {"agree": 7, "disagree": 0}, "on_each_pair's_order": {"agree": 21, "disagree": 0}, "mean_difference": -0.0414, "mean_absolute_difference_as_percent_of_the_mean_size": 2.1, "mean_absolute_difference_in_changes_between_members_as_percent_of_their_mean_size": 5.2}}}, {"quantity": "the threshold at 0 K of dissociative ionisation, in eV", "methods_and_checks": ["A threshold is the least energy that an electron has to bring for the parts at rest, with no barrier or resonance calculated, and a negative one means that the step gives out energy. Single points in PySCF, in a triple-zeta basis with diffuse functions (quadruple zeta for CCSD(T)), on ωB97X-D3(BJ) structures, with a shared spin–orbit shift and, unless the value is vertical, zero-point energy. A member may never have been made. Each ion has the lowest form that any start reached. Other isomers weren't searched for, and may lie lower. The check that follows covers only the members that are marked as within it. On 16 measured thresholds of dissociative ionisation (of halomethanes, three hydrides and three carbonyls), ωB97M-V is off by a mean of 0.25 eV (2.1%), which passes the limit of 3% that was set beforehand, as do its trends."], "members": [{"member": "e⁻ + BMe2(NMe2) → BMe(NMe2)⁺ + CH3 + 2 e⁻", "ωB97M-V": 9.94, "PBE0-D3(BJ)": 9.94, "r²SCAN-D4": 9.77, "B2GP-PLYP-D3(BJ)": 9.84, "CCSD(T)": 10.02}, {"member": "e⁻ + AlMe2(NMe2) → AlMe(NMe2)⁺ + CH3 + 2 e⁻", "ωB97M-V": 9.8, "PBE0-D3(BJ)": 9.74, "r²SCAN-D4": 9.67, "B2GP-PLYP-D3(BJ)": 9.69, "CCSD(T)": 9.83}, {"member": "e⁻ + GaMe2(NMe2) → GaMe(NMe2)⁺ + CH3 + 2 e⁻", "ωB97M-V": 9.38, "PBE0-D3(BJ)": 9.28, "r²SCAN-D4": 9.22, "B2GP-PLYP-D3(BJ)": 9.27, "CCSD(T)": 9.44}, {"member": "e⁻ + InMe2(NMe2) → InMe(NMe2)⁺ + CH3 + 2 e⁻", "ωB97M-V": 8.88, "PBE0-D3(BJ)": 8.73, "r²SCAN-D4": 8.63, "B2GP-PLYP-D3(BJ)": 8.72, "CCSD(T)": 8.87}, {"member": "e⁻ + GeMe2(NMe2) → GeMe(NMe2)⁺ + CH3 + 2 e⁻", "ωB97M-V": 9.29, "PBE0-D3(BJ)": 9.25, "r²SCAN-D4": 9.13, "B2GP-PLYP-D3(BJ)": 9.19, "CCSD(T)": 9.31}, {"member": "e⁻ + SnMe2(NMe2) → SnMe(NMe2)⁺ + CH3 + 2 e⁻", "ωB97M-V": 8.73, "PBE0-D3(BJ)": 8.61, "r²SCAN-D4": 8.49, "B2GP-PLYP-D3(BJ)": 8.63, "CCSD(T)": 8.79}], "agreement": {"margin": 0.05, "all methods": {"on_each_member's_sign": {"agree": 6, "disagree": 0}, "on_each_pair's_order": {"agree": 14, "disagree": 0, "too_close_to_tell": 1}}, "PBE0-D3(BJ) against ωB97M-V": {"on_each_member's_sign": {"agree": 6, "disagree": 0}, "on_each_pair's_order": {"agree": 14, "disagree": 0, "too_close_to_tell": 1}, "mean_difference": -0.0783, "mean_absolute_difference_as_percent_of_the_mean_size": 0.8, "mean_absolute_difference_in_changes_between_members_as_percent_of_their_mean_size": 11.6}, "r²SCAN-D4 against ωB97M-V": {"on_each_member's_sign": {"agree": 6, "disagree": 0}, "on_each_pair's_order": {"agree": 15, "disagree": 0}, "mean_difference": -0.185, "mean_absolute_difference_as_percent_of_the_mean_size": 2.0, "mean_absolute_difference_in_changes_between_members_as_percent_of_their_mean_size": 9.6}, "B2GP-PLYP-D3(BJ) against ωB97M-V": {"on_each_member's_sign": {"agree": 6, "disagree": 0}, "on_each_pair's_order": {"agree": 15, "disagree": 0}, "mean_difference": -0.113, "mean_absolute_difference_as_percent_of_the_mean_size": 1.2, "mean_absolute_difference_in_changes_between_members_as_percent_of_their_mean_size": 3.8}, "CCSD(T) against ωB97M-V": {"on_each_member's_sign": {"agree": 6, "disagree": 0}, "on_each_pair's_order": {"agree": 15, "disagree": 0}, "mean_difference": 0.04, "mean_absolute_difference_as_percent_of_the_mean_size": 0.5, "mean_absolute_difference_in_changes_between_members_as_percent_of_their_mean_size": 6.7}}}, {"quantity": "the threshold at 0 K of dissociative attachment, with the electron on what remains, in eV", "methods_and_checks": ["A threshold is the least energy that an electron has to bring for the parts at rest, with no barrier or resonance calculated, and a negative one means that the step gives out energy. Single points in PySCF, in a triple-zeta basis with diffuse functions (quadruple zeta for CCSD(T)), on ωB97X-D3(BJ) structures, with a shared spin–orbit shift and, unless the value is vertical, zero-point energy. A member may never have been made. Each ion has the lowest form that any start reached. Other isomers weren't searched for, and may lie lower. Thresholds of attachment aren't checked against measurements."], "members": [{"member": "e⁻ + BMe2(NMe2) → BMe(NMe2)⁻ + CH3", "ωB97M-V": 4.49, "PBE0-D3(BJ)": 4.45, "r²SCAN-D4": 4.25, "B2GP-PLYP-D3(BJ)": 4.43, "CCSD(T)": 4.33}, {"member": "e⁻ + AlMe2(NMe2) → AlMe(NMe2)⁻ + CH3", "ωB97M-V": 2.62, "PBE0-D3(BJ)": 2.52, "r²SCAN-D4": 2.43, "B2GP-PLYP-D3(BJ)": 2.59, "CCSD(T)": 2.5}, {"member": "e⁻ + GaMe2(NMe2) → GaMe(NMe2)⁻ + CH3", "ωB97M-V": 2.02, "PBE0-D3(BJ)": 2.0, "r²SCAN-D4": 1.84, "B2GP-PLYP-D3(BJ)": 2.03, "CCSD(T)": 2.02}, {"member": "e⁻ + InMe2(NMe2) → InMe(NMe2)⁻ + CH3", "ωB97M-V": 1.16, "PBE0-D3(BJ)": 1.1, "r²SCAN-D4": 0.89, "B2GP-PLYP-D3(BJ)": 1.07, "CCSD(T)": 1.08}, {"member": "e⁻ + GeMe2(NMe2) → GeMe(NMe2)⁻ + CH3", "ωB97M-V": 1.39, "PBE0-D3(BJ)": 1.39, "r²SCAN-D4": 1.23, "B2GP-PLYP-D3(BJ)": 1.4, "CCSD(T)": 1.36}, {"member": "e⁻ + SnMe2(NMe2) → SnMe(NMe2)⁻ + CH3", "ωB97M-V": 0.8, "PBE0-D3(BJ)": 0.77, "r²SCAN-D4": 0.62, "B2GP-PLYP-D3(BJ)": 0.73, "CCSD(T)": 0.72}], "agreement": {"margin": 0.05, "all methods": {"on_each_member's_sign": {"agree": 6, "disagree": 0}, "on_each_pair's_order": {"agree": 15, "disagree": 0}}, "PBE0-D3(BJ) against ωB97M-V": {"on_each_member's_sign": {"agree": 6, "disagree": 0}, "on_each_pair's_order": {"agree": 15, "disagree": 0}, "mean_difference": -0.0417, "mean_absolute_difference_as_percent_of_the_mean_size": 2.0, "mean_absolute_difference_in_changes_between_members_as_percent_of_their_mean_size": 2.7}, "r²SCAN-D4 against ωB97M-V": {"on_each_member's_sign": {"agree": 6, "disagree": 0}, "on_each_pair's_order": {"agree": 15, "disagree": 0}, "mean_difference": -0.203, "mean_absolute_difference_as_percent_of_the_mean_size": 9.8, "mean_absolute_difference_in_changes_between_members_as_percent_of_their_mean_size": 3.2}, "B2GP-PLYP-D3(BJ) against ωB97M-V": {"on_each_member's_sign": {"agree": 6, "disagree": 0}, "on_each_pair's_order": {"agree": 15, "disagree": 0}, "mean_difference": -0.0383, "mean_absolute_difference_as_percent_of_the_mean_size": 2.2, "mean_absolute_difference_in_changes_between_members_as_percent_of_their_mean_size": 3.3}, "CCSD(T) against ωB97M-V": {"on_each_member's_sign": {"agree": 6, "disagree": 0}, "on_each_pair's_order": {"agree": 15, "disagree": 0}, "mean_difference": -0.0783, "mean_absolute_difference_as_percent_of_the_mean_size": 3.8, "mean_absolute_difference_in_changes_between_members_as_percent_of_their_mean_size": 4.6}}}]}